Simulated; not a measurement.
{"material": "bilayer Sb₂Te₂Se", "family": "van der Waals bilayers", "design": {"layer": "Sb2Te2Se"}, "joint": "bilayer Sb₂Te₂Se", "method": "Two layers in vacuum, at 0 K, with their atoms and lattice relaxed in r²SCAN+rVV10 (PAW, 500 eV, and 700 eV for the lattice). They are also pressed up to 1.2 Å closer and relaxed again, and the lower minimum is kept. Stiffnesses are those between the layers' centres of mass, with each plane of atoms free to move as a whole, and that for shear is the mean of two directions. The parted layers keep the joint's lattice. Where a crystal has two unlike gaps that alternate, only one is calculated. Band gaps are found on a k-mesh, where any spin–orbit shift is r²SCAN's, and any shift to HSE06 is interpolated from a mesh that may be coarser. Energies and forces have no spin–orbit coupling or dipole correction. No other stacking, magnetic order or charge-density wave is sought.", "check_against_measurements": {"summary": "Against the shear modes of few-layer graphene, hBN and 18 stacks of chalcogenides, measured by Raman scattering or pump and probe, the mean shear stiffness was 38% off in a change between two of them, and it met the check's bar only without Bi₂Te₃ (Zhao et al., 2014), which had been set aside beforehand. It was too low in every case, and by 26 to 62% in the tellurides, among them MnBi₂Te₄ (Bartram et al., 2022), the only magnet or ternary, and one crystal's softer direction was threefold off (Froehlicher et al., 2017). Against breathing modes the normal stiffness was too low in 17 of 20 crystals, and most of its error is from Bi₂Te₃ and MnBi₂Te₄, whose measurements others contradict. The gap was 0.15 Å wider on average than 26 bulk crystals' (Crystallography Open Database), or 0.08 Å without the four whose outermost atoms are pnictogens. The work of separation missed its bar, and at 0.19 J/m² off in a change did no better than predicting none.", "properties": {"shear stiffness": {"bar": "met", "least_change_taken_as_resolved": "40%"}, "normal stiffness": {"bar": "missed, with an error in a change of 76% on all 20 crystals, against a bar of 28%, and 104% for predicting no change", "least_change_taken_as_resolved": "80%"}, "gap between the layers": {"bar": "missed, with an error in a change of 0.33 Å, against a bar of 0.15, and 0.64 for predicting no change", "least_change_taken_as_resolved": "0.35 Å"}}, "failed": {"work of separation": "an error in a change of 0.19 J/m², against a bar of 0.10 and 0.19 for predicting no change"}}, "start": "The layers began as they lie in a measured crystal (the Crystallography Open Database's entry 9007591; Anderson and Krause, Acta Crystallographica B, 1974). Their gap began at 2.87 Å. Once relaxed, they were pressed 1.2 Å closer and relaxed again, which led to the same energy, within 0.002 J/m².", "spins": "The calculation has no spin polarisation.", "k_mesh": [15, 15], "values": {"normal_stiffness_GPa_per_nm": 36.8, "breathing_mode_per_cm": 18.1, "breathing_mode_share_of_rigid_motion": 0.99, "shear_stiffness_GPa_per_nm": 15.7, "shear_modes_per_cm": [11.8, 11.8], "gap_between_outermost_nuclei_angstrom": 3.119, "nearest_atoms": "Te–Te", "nearest_distance_angstrom": 3.95, "work_of_separation_J_per_m2": 0.314, "rigid_pull_angstrom_and_J_per_m2": [[-0.366, 0.0355], [-0.186, 0.008], [-0.006, 0.0], [0.174, 0.0054], [0.354, 0.0197], [0.534, 0.0393], [0.714, 0.0616], [0.894, 0.0848], [1.074, 0.1076]], "one_layer_as_it_lies_in_the_joint": {"method": "HSE06 plus r²SCAN's spin–orbit shift", "band_gap_eV": 0.81}, "bilayer": {"method": "HSE06 plus r²SCAN's spin–orbit shift", "band_gap_eV": 0.5}}, "structure_before_relaxing": {"lattice_angstrom": [[4.188, 0.0, 0.0], [-2.094, 3.6269, 0.0], [0.0, 0.0, 32.4]], "symbols": ["Sb", "Te", "Se", "Sb", "Te", "Sb", "Te", "Se", "Sb", "Te"], "positions_angstrom": [[0.0, 0.0, 13.033], [0.0, 2.418, 14.765], [2.094, 1.209, 11.21], [0.0, 2.418, 9.388], [0.0, 0.0, 7.656], [2.094, 1.209, 23.012], [0.0, 0.0, 24.744], [0.0, 2.418, 21.189], [0.0, 0.0, 19.367], [2.094, 1.209, 17.635]], "layer": [0, 0, 0, 0, 0, 1, 1, 1, 1, 1]}, "structure": {"lattice_angstrom": [[4.1936, 0.0, 0.0], [-2.0968, 3.6318, 0.0], [0.0, 0.0, 32.4]], "symbols": ["Sb", "Te", "Se", "Sb", "Te", "Sb", "Te", "Se", "Sb", "Te"], "positions_angstrom": [[0.0, 0.0, 12.909], [0.0, 2.421, 14.644], [2.097, 1.211, 11.119], [0.0, 2.421, 9.328], [0.0, 0.0, 7.602], [2.097, 1.211, 23.078], [0.0, 0.0, 24.804], [0.0, 2.421, 21.287], [0.0, 0.0, 19.497], [2.097, 1.211, 17.762]], "layer": [0, 0, 0, 0, 0, 1, 1, 1, 1, 1]}, "run_times": ["r²SCAN+rVV10 relaxation of the lattice in the DFT code, 2 runs (10 atoms): 49 to 97 s each on 16 vCPUs (AMD EPYC).", "r²SCAN+rVV10 relaxation (10 atoms): 7 s on 16 vCPUs (AMD EPYC).", "r²SCAN+rVV10 relaxation, 2 runs (5 atoms): 68 to 70 s each on 4 vCPUs (Intel Xeon).", "r²SCAN+rVV10 single points, 6 runs (10 atoms): 76 to 738 s each on 16 vCPUs (AMD EPYC, Intel Xeon).", "r²SCAN+rVV10 band edges, 4 runs (5 to 10 atoms): 5 to 14 s each on 16 vCPUs (AMD EPYC, Intel Xeon).", "r²SCAN spin–orbit band edges, 2 runs (5 to 10 atoms): 35 to 90 s each on 16 vCPUs (AMD EPYC).", "HSE06 band edges, 2 runs (5 to 10 atoms): 43 to 74 s each on 16 vCPUs (AMD EPYC, Intel Xeon)."]}